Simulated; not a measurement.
{"formula": "YPd5Sn", "space_group": "P4/mmm", "property": "relaxed structure and formation energy", "method": {"name": "r²SCAN", "program": "dft", "known_error": "On alloys and other crystals with few anions or none in our tests, it missed measured formation enthalpies by 0.05 eV per atom and volumes by 1.5% on average. Its competing phases and elements may have used any of our builds. Put on one zero, their energies agreed within 0.13 meV per atom in nine of ten, but about one magnetic run in fifty ended in another state."}, "notes": ["A learned potential took the relaxation's first steps, and DFT finished it. No distortion of lower symmetry was looked for, except any that an order of spins or orbitals brings, so the crystal may be unstable against one.", "The values with spin–orbit coupling rest on a further run, with no atom moved. All the others leave it out.", "The hull is built from a list of measured and predicted phases of these elements, in the same method. Most of those were relaxed by a learned potential and then loosely by DFT, which in a few left the potential's cell as it was.", "In our tests the cohesive energies of 22 transition metals missed by 0.4 eV per atom on average, and a compound carries its elements' errors in proportion.", "The states at the Fermi level are averaged over about 0.1 eV.", "A label such as Pd1 counts that element's sites, in the structure's order.", "The formation energy is relative to hcp Y (ferromagnetic in r²SCAN, unlike the real metal; the moments lower that metal by about 40 meV per Y atom), fcc Pd (ferromagnetic in r²SCAN, unlike the real metal; the moments lower that metal by about 10 meV per Pd atom) and grey Sn.", "Our list of phases has no other structure of this formula, so none was compared.", "r²SCAN puts grey tin, the reference for Sn, about 0.1 eV per atom too far below white tin, the metal (against the real difference in Mehl et al., arXiv:2010.07168). So a metal's formation energy can be about 0.1 eV too high for each Sn atom, as our fit to measured intermetallics also finds, with a wide scatter. That changes its energy above the hull only where elemental Sn is a competing phase."], "structure": {"cell": {"a": 4.106, "c": 7.466}, "sites": [["Y", "1a", 0, 0, 0], ["Pd", "1c", 0.5, 0.5, 0], ["Pd", "4i", 0, 0.5, 0.275], ["Sn", "1d", 0.5, 0.5, 0.5]], "relaxed_in": "r²SCAN", "before_relaxation": {"source": "a calculated one from the Alexandria database", "space_group": "P4/mmm", "cell": {"a": 4.13, "c": 7.592}, "sites": [["Y", "1a", 0, 0, 0], ["Pd", "1c", 0.5, 0.5, 0], ["Pd", "4i", 0, 0.5, 0.2742], ["Sn", "1d", 0.5, 0.5, 0.5]]}}, "values": {"formation_energy_eV_per_atom": -0.714, "energy_above_hull_meV_per_atom": 17, "cohesive_energy_eV_per_atom": 4.7, "band_gap_eV": 0.0, "states_at_fermi_level_per_eV_per_atom": 0.18, "unenhanced_sommerfeld_coefficient_mJ_per_K2_per_mol_of_atoms": 0.42, "density_g_per_cm3": 9.76, "volume_Å3_per_atom": 17.98, "magnetic_order": "none", "formation_energy_with_spin_orbit_eV_per_atom": -0.708, "band_gap_with_spin_orbit_eV": 0.0, "states_at_fermi_level_with_spin_orbit_per_eV_per_atom": 0.18, "dimensions_of_bonding": 3, "is_polar": false, "nearest_neighbours_Å": {"Pd–Sn": 2.65, "Y–Pd": 2.9}, "neighbours": {"Y": "12 Pd at 2.90 Å [cuboctahedron]", "Pd1": "4 Y at 2.90 Å and 8 Pd at 2.90 Å [cuboctahedron]", "Pd2": "2 Sn at 2.65 Å, 7 Pd (6 at 2.90 and 1 at 3.36 Å) and 2 Y at 2.90 Å", "Sn": "8 Pd at 2.65 Å [cube]"}, "lowest_mixture_of_other_formulas": [{"formula": "YPd3", "space_group": "Pm-3m", "share_of_atoms": 0.571, "formation_energy_eV_per_atom": -0.883, "structure_is_from": "the Materials Project"}, {"formula": "Pd2Sn", "space_group": "Pnma", "share_of_atoms": 0.429, "formation_energy_eV_per_atom": -0.528, "structure_is_from": "the Materials Project"}], "energy_above_that_mixture_meV_per_atom": 17}, "notes_on_the_results": {"notes": ["The relaxed crystal is itself among the listed phases, one from Alexandria.", "No lower state came from starting with parallel spins."]}, "run_times": {"relaxation_and_ground_state": ["The learned potential PET-MAD, first guess at the structure, which DFT may not use (7 atoms): 10 s on 4 vCPUs (Intel Xeon).", "r²SCAN single point, 5 runs (7 atoms): from 4 s (294 k-points, light settings) to 13 s (720 k-points) on 4 vCPUs, summing to 41 s.", "r²SCAN relaxation (7 atoms, 294 k-points, 6 steps): 32 s on 4 vCPUs (AMD EPYC 7R43).", "r²SCAN single point with band energies (7 atoms, 384 k-points, bands at 160 k-points): 13 s on 4 vCPUs (Intel Xeon Platinum 8488C).", "r²SCAN single point with density of states (7 atoms, 144 k-points, 1,152-point k-mesh for the density of states): 14 s on 4 vCPUs (Intel Xeon 6975P-C).", "r²SCAN+SOC single point with density of states (7 atoms, 144 k-points, 1,152-point k-mesh for the density of states): 33 s on 4 vCPUs (Intel Xeon Platinum 8488C).", "Together these used 9.5 vCPU-minutes."]}}